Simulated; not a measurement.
{"formula": "NaNiIO6", "space_group": "P312", "property": "Seebeck coefficient against doping and temperature", "of": {"carriers": "holes"}, "method": {"name": "Boltzmann equation at a constant relaxation time, on HSE06's bands with spin–orbit coupling", "program": "The DFT code and BoltzTraP2 26.3.1", "known_error": "In our only tests with gaps over 1 eV in r²SCAN, on three oxides and TiCoSb, whose gaps reach 2.2 eV, it fell short of all 14 measured coefficients, typically by a third. Our tests had bands that were fitted to HSE06's levels at fewer k-points."}, "notes": ["Each mass is that of one parabolic band with as many holes and the same conductivity or Seebeck coefficient.", "The values without an axis are for grains of all orientations side by side.", "While one sign of carrier conducts, the coefficient depends on how the relaxation time changes with energy, and not on its length. The second set of values has scattering in proportion to the density of states, which in doped crystals missed measurements by more, nearly always falling short, and sometimes had the wrong sign.", "Doping only moves the Fermi level in the static crystal's bands, which is crude at 10²¹ per cm³. Phonon drag and polarons are left out, and whether the crystal can be so doped or so heated isn't calculated.", "The remaining notes are on the crystal's structure and ground state.", "The gap in r²SCAN is typically 20 to 30% too narrow, by our tests."], "caution": "Some of these results are doubtful; see the notes after them.", "structure": {"cell": {"a": 4.935, "c": 5.189}, "sites": [["Na", "1a", 0, 0, 0], ["Ni", "1d", "1/3", "2/3", 0.5], ["I", "1f", "2/3", "1/3", 0.5], ["O", "6l", 0.003, 0.3737, 0.7019]], "relaxed_in": "r²SCAN", "starting_structure": "a calculated one from the Materials Project"}, "values": {"net_doping_per_cm3": [1e+18, 1e+19, 1e+20, 1e+21], "seebeck_coefficient_microvolt_per_K": {"300 K": [795, 596, 400, 213], "600 K": [868, 670, 472, 274], "900 K": [895, 697, 498, 300]}, "seebeck_coefficient_with_scattering_by_density_of_states_microvolt_per_K": {"300 K": [704, 506, 312, 146], "600 K": [826, 628, 430, 240], "900 K": [877, 678, 480, 284]}, "seebeck_coefficient_by_axis_microvolt_per_K": {"a": {"300 K": [799, 600, 404, 218], "600 K": [877, 679, 480, 283], "900 K": [903, 704, 506, 307]}, "c": {"300 K": [788, 590, 393, 204], "600 K": [853, 654, 456, 258], "900 K": [880, 681, 483, 284]}}, "conductivity_over_relaxation_time_1e18_per_ohm_m_s": {"300 K": [0.0046, 0.046, 0.45, 4.2], "600 K": [0.0035, 0.035, 0.34, 3.3], "900 K": [0.0028, 0.028, 0.28, 2.7]}, "conductivity_over_relaxation_time_by_axis_1e18_per_ohm_m_s": {"a": {"300 K": [0.0042, 0.042, 0.41, 3.9], "600 K": [0.0033, 0.033, 0.33, 3.3], "900 K": [0.0028, 0.028, 0.28, 2.8]}, "c": {"300 K": [0.0053, 0.053, 0.53, 4.9], "600 K": [0.0037, 0.037, 0.36, 3.5], "900 K": [0.0028, 0.028, 0.27, 2.7]}}, "fermi_level_below_the_valence_band_top_eV": {"300 K": [-0.17, -0.11, -0.05, 0.02], "600 K": [-0.4, -0.29, -0.17, -0.04], "900 K": [-0.66, -0.48, -0.3, -0.12]}, "conductivity_mass_in_electron_masses": {"300 K": [6.2, 6.2, 6.2, 6.6], "600 K": [8.2, 8.2, 8.2, 8.4], "900 K": [10, 10, 10, 10]}, "seebeck_mass_in_electron_masses": {"300 K": [10, 10, 10, 11], "600 K": [9.1, 9.1, 9.1, 8.9], "900 K": [7.5, 7.5, 7.5, 7.3]}, "highest_power_factor_over_relaxation_time_1e10_W_per_m_K2_s": {"300 K": 19, "600 K": 25, "900 K": 24}, "doping_at_that_power_factor_per_cm3": {"300 K": 1e+21, "600 K": 1e+21, "900 K": 1e+21}, "seebeck_coefficient_at_that_power_factor_microvolt_per_K": {"300 K": 213, "600 K": 274, "900 K": 300}, "gap_of_these_bands_eV": 3.18}, "ground_state": {"method": "r²SCAN", "program": "dft", "energy_above_hull_meV_per_atom": 0, "magnetic_order": "none"}, "notes_on_the_results": {"notes": ["The holes are so heavy that they may hop rather than move in bands, which the calculation assumes.", "HSE06's levels were calculated at every k-point. A rough fit to them, from r²SCAN's bands, served only to choose the first of those k-points.", "The bands have a gap of 3.18 eV.", "Within 0.3 eV of their top, the valence bands have maxima at a point near k = (0.33, 0.33, 0.22) (2 valleys), at a point near k = (0.33, 0.33, 0.14) (2 valleys, in one spin–orbit branch, 0.03 eV lower), at M (3 valleys, in one spin–orbit branch, 0.04 eV lower) and at a point near k = (0.33, 0.33, 0.08) (2 valleys, in one spin–orbit branch, 0.08 eV lower). Here k is in the reciprocal axes of the conventional cell. Valleys with a barrier of under 15 meV between them count as one. Where the coupling parts the spins, a valley that is named for a point may lie beside it. Where two bands cross, the interpolation can make the crossing look like a valley.", "The sums count the calculated bands' states within 1.2 eV of the band edges, with BoltzTraP2's limit on the Fermi function's argument (fd._FD_XMAX) set to 60. For the second set, our script finds the mean squared velocity at each energy in bins of 0.005 meV, on up to eight randomly shifted k-meshes.", "BoltzTraP2 interpolated the bands from 66 k-points that symmetry leaves distinct, and misses further points near the edges by about 1 meV. As a check, the sums were repeated with those further points in the interpolation, with other random shifts. That changes the given tables of Seebeck coefficients and conductivities by 2% or less, with a coefficient's size taken as at least 86 μV/K and at most 500.", "The highest power factor is sought among the dopings of 10¹⁷ to 10²¹ per cm³ that give the coefficient the carriers' own sign, and leave the Fermi level within 0.5 eV of the gap. At 300, 600 and 900 K it is still rising at one of those limits."]}, "run_times": {"this_property": ["r²SCAN+SOC single point with band energies, 2 runs (9 atoms, 96 k-points): 9 s (bands at 40 k-points) and 21 s (bands at 55 k-points) on 16 vCPUs (Intel Xeon).", "r²SCAN+SOC single point with band energies, 2 runs (9 atoms, 96 k-points): 22 s (bands at 13 k-points) and 27 s (bands at 19 k-points) on 4 vCPUs (Intel Xeon).", "Gaussian-process model of a hybrid's correction to the bands, 5 runs: 1 to 3 s each on 4 vCPUs (AMD EPYC), summing to 9 s.", "HSE06+SOC single point with band energies, 4 runs (9 atoms, 4×4×4 k-mesh, light settings): from 2.3 min to 2.6 min (both of those: bands at 13 k-points) on 16 vCPUs (Intel Xeon), summing to 9.8 min.", "HSE06+SOC single point with band energies, 2 runs (9 atoms, 4×4×4 k-mesh, light settings): 2.4 min (bands at 7 k-points) and 12 min (bands at 106 k-points) on 16 vCPUs (Intel Xeon).", "BoltzTraP2, band interpolation and Boltzmann transport, 2 runs (9 atoms, 18 bands): 49 s (66 irreducible k-points) and 68 s (106 irreducible k-points) on 4 vCPUs (AMD EPYC).", "BoltzTraP2, band interpolation and search for valleys (9 atoms, 18 bands, 66 irreducible k-points): 5 s on 4 vCPUs (AMD EPYC).", "Together these used 6.8 vCPU-hours."]}}